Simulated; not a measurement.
{"formula": "Cr3MnNi12", "space_group": "P4/mmm", "property": "relaxed structure and formation energy", "method": {"name": "r²SCAN", "program": "dft", "known_error": "On magnetic metals in our tests, it missed measured formation enthalpies by 0.08 eV per atom and volumes by 2% on average. Its competing phases and elements may have used any of our builds. Put on one zero, their energies agreed within 0.13 meV per atom in nine of ten, but about one magnetic run in fifty ended in another state."}, "notes": ["A learned potential took the relaxation's first steps, and DFT finished it. No distortion of lower symmetry was looked for, except any that an order of spins or orbitals brings, so the crystal may be unstable against one.", "The hull is built from a list of measured and predicted phases of these elements, in the same method. Most of those were relaxed by a learned potential and then loosely by DFT, which in a few left the potential's cell as it was.", "In our tests the cohesive energies of 22 transition metals missed by 0.4 eV per atom on average, and a compound carries its elements' errors in proportion.", "The states at the Fermi level are averaged over about 0.1 eV.", "A label such as Cr1 counts that element's sites, in the structure's order.", "Our list of phases has no other structure of this formula, so none was compared.", "r²SCAN puts the magnetic metals Cr, Fe and Co too low in energy beside many of their compounds, so one that has been made can seem unstable, most of all where that element is among its competing phases. In our tests, the formation energies of CoSb, Co₂P, Zr₂Co, HfCo₂, FeGe, FeSi and Cr₃Si lay about 0.1 to 0.2 eV per atom above measured ones, but those of Pt's alloys with Cr or Fe (CrPt₃, FePt, FePt₃ and Fe₃Pt) lay about as far below.", "r²SCAN can give a metal moments that are too large, or that the real one lacks, and can choose the wrong order."], "structure": {"cell": {"a": 3.531, "c": 14.139}, "sites": [["Cr", "1a", 0, 0, 0], ["Cr", "2g", 0, 0, 0.2491], ["Mn", "1b", 0, 0, 0.5], ["Ni", "1c", 0.5, 0.5, 0], ["Ni", "1d", 0.5, 0.5, 0.5], ["Ni", "2h", 0.5, 0.5, 0.2488], ["Ni", "4i", 0, 0.5, 0.1251], ["Ni", "4i", 0, 0.5, 0.3737]], "relaxed_in": "r²SCAN", "before_relaxation": {"source": "a calculated one from the Alexandria database", "space_group": "P4/mmm", "cell": {"a": 3.548, "c": 14.235}, "sites": [["Cr", "1a", 0, 0, 0], ["Cr", "2g", 0, 0, 0.2508], ["Mn", "1b", 0, 0, 0.5], ["Ni", "1c", 0.5, 0.5, 0], ["Ni", "1d", 0.5, 0.5, 0.5], ["Ni", "2h", 0.5, 0.5, 0.2489], ["Ni", "4i", 0, 0.5, 0.1253], ["Ni", "4i", 0, 0.5, 0.3729]]}}, "values": {"formation_energy_eV_per_atom": -0.027, "energy_above_hull_meV_per_atom": 23, "cohesive_energy_eV_per_atom": 4.37, "band_gap_eV": 0.0, "states_at_fermi_level_per_eV_per_atom": 1.04, "unenhanced_sommerfeld_coefficient_mJ_per_K2_per_mol_of_atoms": 2.46, "density_g_per_cm3": 8.62, "volume_Å3_per_atom": 11.02, "magnetic_order": "ferromagnetic", "kind_of_order_is_decided_in_this_method": true, "net_moment_μB_per_formula_unit": 14.58, "dimensions_of_bonding": 3, "is_polar": false, "nearest_neighbours_Å": {"Cr–Ni": 2.49, "Mn–Ni": 2.5}, "neighbours": {"Cr1 and Cr2": "12 Ni at 2.49 to 2.50 Å [cuboctahedron]", "Mn": "12 Ni (4 at 2.50 and 8 at 2.51 Å) [cuboctahedron]", "Ni1, Ni3 and Ni4": "4 Cr at 2.49 to 2.50 Å and 8 Ni at 2.49 to 2.50 Å [cuboctahedron]", "Ni2": "4 Mn at 2.50 Å and 8 Ni at 2.51 Å [cuboctahedron]", "Ni5": "2 Cr at 2.49 Å, 8 Ni (6 at 2.50 and 2 at 2.51 Å) and 2 Mn at 2.51 Å [cuboctahedron]"}, "shortest_distances_of_other_pairs_Å": {"Cr–Cr": 3.52, "Mn–Mn": 3.53, "Cr–Mn": 3.55}, "lowest_mixture_of_other_formulas": [{"formula": "Ni", "share_of_atoms": 0.562}, {"formula": "MnNi3", "space_group": "Pm-3m", "share_of_atoms": 0.25, "formation_energy_eV_per_atom": -0.203, "structure_is_from": "the Materials Project"}, {"formula": "Cr", "share_of_atoms": 0.188}], "energy_above_that_mixture_meV_per_atom": 23}, "notes_on_the_results": {"notes": ["The formation energy is relative to antiferromagnetic bcc Cr, antiferromagnetic δ-Mn (lower in r²SCAN than its usual form) and ferromagnetic fcc Ni.", "The relaxed crystal is itself among the listed phases, one from Alexandria."]}, "run_times": {"relaxation_and_ground_state": ["The learned potential PET-OMat, first guess at the structure, which DFT may not use (16 atoms): 10 s on 4 vCPUs (Intel Xeon).", "r²SCAN single point, 7 runs (16 atoms, spin-polarised): from 26 s (50 k-points) to 76 s (256 k-points, light settings) on 4 vCPUs (Intel Xeon), summing to 5.7 min.", "r²SCAN single point, 11 runs (spin-polarised): from 41 s (32 atoms, 128 k-points, light settings) to 1.9 min (16 atoms, 1,176 k-points) on 16 vCPUs (Intel Xeon), summing to 13 min.", "r²SCAN relaxation, 3 runs (16 atoms, 256 k-points, spin-polarised, 5 steps): 22 to 68 s each on 16 vCPUs (Intel Xeon), summing to 2.2 min.", "r²SCAN single point with band energies (16 atoms, 1,176 k-points, bands at 141 k-points, spin-polarised): 2.2 min on 16 vCPUs (Intel Xeon).", "Together these used 5.1 vCPU-hours."]}}